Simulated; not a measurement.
{"formula": "Li2AgSbSe4", "space_group": "I-4", "property": "Mössbauer parameters", "of": {"nucleus": "121Sb"}, "method": {"name": "r²SCAN+rVV10", "program": "dft", "known_error": "In our tests its isomer shifts missed 16 measured ones by 0.5 mm/s on average, and its quadrupole couplings missed 83 measured ones of various elements, three of them Sb's, by 10% in the median."}, "notes": ["The parameters are for atoms at rest. Velocities are for the γ ray of 37.13 keV. The coupling is eQVzz, for the ground level's tabulated quadrupole moment Q of −543 mb (Stone, IAEA, INDC(NDS)-0833, 2021).", "The isomer shift is against InSb, from the density at the nucleus by a straight line that is fitted to the measured shifts of 16 sites. In our tests that line put InSb itself at +0.47 mm/s, and not at zero. How well it ranks similar crystals hasn't been tested.", "Spin–orbit coupling is left out, which can move the gradients at and beside Sb. In our tests it moved some heavy elements' by next to nothing, and Bi's in Bi₂Se₃ by over half.", "The remaining notes are on the crystal's structure and ground state.", "r²SCAN+rVV10 puts Cu's and Ag's filled d levels too high, so such a compound's gap is typically 0.6 to 1.1 eV too narrow, and can close."], "values": {"sites": {"Sb": {"isomer_shift_mm_per_s": 1.03, "quadrupole_coupling_mm_per_s": -0.51, "Vzz_1e21_V_per_m2": 1.16, "asymmetry": 0, "Vzz_axis": "along c"}}}, "structure": {"cell": {"a": 5.943, "c": 11.628}, "sites": [["Li", "2a", 0, 0, 0], ["Li", "2c", 0, 0.5, 0.25], ["Ag", "2b", 0, 0, 0.5], ["Sb", "2d", 0, 0.5, 0.75], ["Se", "8g", 0.2352, 0.2485, 0.8741]], "relaxed_in": "r²SCAN+rVV10", "starting_structure": "a calculated one from the Alexandria database"}, "ground_state": {"method": "r²SCAN+rVV10", "program": "dft", "energy_above_hull_meV_per_atom": 36, "magnetic_order": "none"}, "notes_on_the_results": {"notes": ["By Löwdin's projections, Sb's valence shell holds 1.45 s and 2.56 p electrons, of which the p orbital along the axis of Vzz holds 0.85 electrons, and the two across it 0.86 each on average. These counts move charge from anions to cations, so they compare only between sites with like neighbours, and to about 0.03 electron. In our tests an imbalance of under 0.2 electron followed the gradient poorly. In a few test crystals an s electron was worth about −19 mm/s of shift, and a p electron +1."]}, "run_times": {"this_property": ["r²SCAN+rVV10 single point with electric field gradients (8 atoms, 200 k-points): 27 s on 4 vCPUs (Intel Xeon).", "r²SCAN+rVV10 single point (8 atoms, 200 k-points): 47 s on 4 vCPUs (Intel Xeon).", "Together these used 4.9 vCPU-minutes."]}}